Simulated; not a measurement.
{"formula": "Pd5Pt4Ga4", "space_group": "I4/m", "property": "electric field gradients and quadrupole couplings", "method": {"name": "r²SCAN", "program": "our DFT code", "known_error": "These runs use's own PAW data, which differ from the ground state's."}, "notes": ["The gradients are for atoms at rest. Vzz is the tensor's principal value of largest size. A coupling is the size of eQVzz/h, for the isotope's tabulated quadrupole moment Q (Stone, IAEA, INDC(NDS)-0833, 2021). A site's number counts its element's sites in the structure's order.", "Spin–orbit coupling is left out, which can move the gradients at and beside Pt. In our tests it moved some heavy elements' by next to nothing, and Bi's in Bi₂Se₃ by over half.", "We haven't compared a gradient at Pt with measurement, so the known error doesn't cover it."], "caution": "Some of these results are doubtful; see the notes after them.", "values": {"sites": {"Pd1": {"Vzz_1e21_V_per_m2": -6.15, "asymmetry": 0.0, "isotope": "105Pd", "quadrupole_coupling_size_MHz": 98.1, "highest_NQR_line_MHz": 29.4}, "Pd2": {"Vzz_1e21_V_per_m2": -3.84, "asymmetry": 0.8, "isotope": "105Pd", "quadrupole_coupling_size_MHz": 61.2, "highest_NQR_line_MHz": 16.7}, "Pt": {"Vzz_1e21_V_per_m2": -2.42, "asymmetry": 0.2, "Vzz_axis": "along c"}, "Ga": {"Vzz_1e21_V_per_m2": 5.67, "asymmetry": 0.31, "isotope": "69Ga", "quadrupole_coupling_size_MHz": 23.4, "highest_NQR_line_MHz": 11.9}}}, "structure": {"cell": {"a": 9.755, "c": 4.046}, "sites": [["Pd", "2a", 0, 0, 0], ["Pd", "8h", 0.3164, 0.4001, 0], ["Pt", "8h", 0.1061, 0.6055, 0], ["Ga", "8h", 0.1058, 0.238, 0]], "relaxed_in": "r²SCAN", "starting_structure": "a calculated one from the Alexandria database"}, "ground_state": {"method": "r²SCAN", "program": "our DFT code", "energy_above_hull_meV_per_atom": 33, "magnetic_order": "none"}, "notes_on_the_results": {"notes": ["By Löwdin's projections in our DFT code, Pt's d orbitals hold 9.06 electrons, and dxy + dx²−y² − (dxz + dyz)/2 − dz² is +0.02, with z along the axis of Vzz. These counts move charge from anions to cations, so they compare only between sites with like neighbours, and to about 0.03 electron. A positive imbalance makes Vzz more positive, but uneven p orbitals, which aren't counted, often outweigh it.", "The gradient at Pd1, Pd2 and Pt is what is left of large parts that cancel. In our repeats of gradients over 0.3 × 10²¹ V/m² that passed our other checks, our DFT code's and VASP's sizes differed by over a quarter at 3 of 36 sites of Pd.", "At Pd1, Pd2 and Ga, a coarser mesh of k-points may change the gradient by up to a quarter, or by 0.04 × 10²¹ V/m² where it is small.", "Where the asymmetry is near 1, Vzz's sign and axis say little."]}, "run_times": {"this_property": ["Our DFT code, r²SCAN single point with electric field gradients (13 atoms, 1,029 k-points): 98 s on 4 vCPUs (Intel Xeon).", "Our DFT code, r²SCAN single point with electric field gradients on a coarser k-mesh as a check (13 atoms, 648 k-points): 91 s on 4 vCPUs (Intel Xeon).", "Our DFT code, r²SCAN single point (13 atoms, 648 k-points): 22 s on 16 vCPUs (AMD EPYC).", "Together these used 18 vCPU-minutes."]}}